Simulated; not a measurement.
{"material": "amorphous B₄₂Si₃₀C₂₁H₇ at 2.500 g/cm³", "nominal_atomic_percent": {"B": 42.0, "C": 21.0, "H": 7.0, "Si": 30.0}, "how_its_cells_were_made": "Learned potentials (NEPs) cooled 6 melts of about 104 atoms (starting temperature 2700 to 3500 K) at 6 to 120 K/ps, at the stated density. Of several coolings of each, the amorphous one of lowest energy was annealed by the learned potential PET-MAD. The amorphous ones were 3 from NEP89 and 3 from the NEP fitted to PBEsol. VASP, in r²SCAN+rVV10 without spin, then relaxed each glass's atoms at 0 K. Springs hindered gas molecules from forming while it was hot. The density is an input. So fast a quench leaves far more dangling bonds than a real film has, and the composition may really crystallise or unmix.", "cell": "Number 5 of 6. One cell's values scatter about the glass's.", "atoms_in_the_cell": {"B": 43, "C": 21, "H": 7, "Si": 31}, "structure": {"method": "A learned potential's quench, last relaxed in r²SCAN+rVV10 by our DFT code.", "cubic_cell_side_angstrom": 10.194, "positions_angstrom": {"B": [[2.29, 1.44, 3.69], [8.74, 2.58, 5.83], [7.94, 1.29, 2.65], [2.12, 6.56, 1.9], [7.02, 2.69, 2.6], [0.81, 6.4, 6.82], [10.08, 3.21, 7.06], [6.06, 2.98, 6.95], [7.87, 4.15, 4.98], [7.28, 9.95, 2.14], [8.6, 7.41, 5.75], [7.22, 1.69, 6.92], [9.63, 8.66, 8.21], [3.02, 0.44, 2.53], [8.51, 2.63, 1.8], [1.24, 5.32, 5.32], [2.7, 8.85, 6.19], [6.86, 4.54, 6.66], [9.97, 7.68, 6.7], [7.25, 2.39, 4.32], [2.36, 8.8, 8.24], [7.05, 6.3, 0.61], [0.14, 4.85, 6.52], [1.76, 0.31, 8.21], [6.03, 1.77, 5.63], [1.34, 0.99, 5.0], [7.67, 8.51, 10.19], [0.25, 2.11, 5.79], [1.0, 0.59, 6.6], [7.67, 3.29, 7.55], [10.09, 9.35, 6.34], [0.85, 9.35, 9.19], [1.23, 3.54, 5.98], [3.53, 3.47, 1.51], [8.23, 4.26, 2.47], [7.8, 8.17, 2.58], [8.64, 4.28, 6.48], [4.43, 9.53, 6.21], [3.89, 8.37, 4.82], [0.04, 0.15, 8.02], [2.8, 8.06, 1.44], [2.39, 7.21, 7.32], [9.21, 6.12, 6.86]], "C": [[7.77, 5.23, 9.91], [4.83, 0.77, 5.44], [6.9, 9.76, 0.55], [8.2, 4.97, 3.74], [7.72, 1.37, 5.42], [4.49, 0.63, 2.09], [2.69, 3.13, 6.56], [4.16, 8.14, 0.52], [4.97, 7.09, 4.84], [1.37, 9.56, 5.57], [8.1, 8.16, 8.7], [7.51, 8.55, 5.72], [5.19, 8.66, 7.42], [7.95, 7.45, 1.17], [5.95, 2.49, 10.03], [3.56, 6.15, 7.32], [7.18, 0.56, 7.97], [9.08, 2.82, 0.36], [6.3, 5.8, 7.46], [2.2, 9.34, 2.17], [6.26, 8.99, 2.94]], "H": [[9.6, 1.06, 8.41], [9.01, 7.15, 1.06], [10.17, 2.96, 8.22], [1.02, 4.08, 3.02], [3.31, 9.87, 6.75], [8.18, 0.54, 8.43], [4.72, 0.2, 9.28]], "Si": [[7.86, 6.3, 8.35], [6.55, 7.87, 4.36], [4.81, 10.0, 3.85], [1.86, 2.96, 2.49], [3.35, 1.96, 5.24], [0.5, 2.03, 0.72], [5.89, 3.76, 4.98], [5.11, 6.96, 6.68], [0.73, 9.87, 1.08], [1.96, 8.62, 3.96], [5.03, 6.42, 0.48], [7.58, 3.38, 9.53], [9.2, 9.88, 2.81], [4.46, 5.4, 4.22], [2.71, 2.19, 8.23], [3.08, 4.89, 6.02], [6.33, 0.79, 9.54], [4.85, 3.02, 8.58], [2.32, 3.59, 10.15], [1.16, 5.69, 0.37], [8.84, 6.69, 3.9], [5.28, 9.31, 1.38], [1.03, 6.51, 3.67], [4.75, 5.38, 8.58], [4.16, 8.86, 8.97], [6.98, 9.02, 7.45], [0.94, 7.26, 8.76], [5.19, 2.41, 1.63], [3.7, 5.33, 2.05], [9.22, 4.73, 0.78], [8.62, 9.93, 5.17]]}}, "density": {"method": "It's an input.", "g_per_cm3": 2.5}, "pressure": {"method": "The static pressure at that density, in r²SCAN+rVV10 by our DFT code.", "known_error": "It was within 1.5 GPa of VASP's in 19 films. It depends on the quench, and isn't a prediction of a deposited film's stress.", "gpa": 1.2}, "thermal_conductivity": {"method": "Calculated by the harmonic theory of Allen and Feldman, in r²SCAN+rVV10 without spin, by our plane-wave PAW DFT code. That relaxed the cell's atoms again at its volume, to 0.003 eV/Å, and found its force constants by perturbation theory, at 500 eV and the k-point (¼, ¼, ¼). They were interpolated to 4×4×4 wavevectors. The long-ranged forces of the Born charges are left out in this cell, where the filled and empty levels at that k-point, which may be a defect's, lie within 0.5 eV, and the levels there are smeared by 0.05 eV. A mode's diffusivity sums its couplings to the others by the heat flux, and we gave that sum's delta function a Gaussian's standard deviation of 1.8 meV, which is four spacings of the lower half of the modes. The modes have Bose–Einstein statistics, and the structure is frozen at every temperature. Anharmonicity, the long free paths of sound waves, any electrons' heat and a film's interfaces are left out.", "known_error": "It failed its check, and can read far too low. For 17 films of silicon nitride, silicon and carbon at room temperature, it gave a median 0.7 of the measured value, and 0.4 to 1.0 for eight in ten. It told them apart no better than one constant does. Hydrogenated silicon came out at a third of the measured value, and a bulk diamond-like carbon at under a tenth. Three carbon films read 0.8 to 1.5 at room temperature, and 0.4 to 0.9 at 100 K.", "cautions": ["Some of these results are doubtful; see the notes after them."], "at_300_k_w_per_m_k": 1.07, "along_x_y_and_z_at_300_k_w_per_m_k": [0.962, 1.18, 1.08], "by_temperature_w_per_m_k": {"100 K": 0.449, "150 K": 0.692, "200 K": 0.866, "250 K": 0.988, "300 K": 1.07, "400 K": 1.18, "500 K": 1.24, "600 K": 1.28}, "notes_on_the_results": {"cautions": ["In this cell, halving or doubling the Gaussian changes the value at 100 K by 20%."]}}, "run_times": ["r²SCAN+rVV10 relaxation, perturbation theory and Allen–Feldman sums in our DFT code (102 atoms): 423 s on 16 vCPUs (AMD EPYC)."]}